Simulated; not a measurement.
{"formula": "SeO2", "space_group": "P4_12_12", "property": "elastic stiffness", "method": {"name": "r²SCAN, from the stresses under small strains with the atoms relaxed, at 0 K", "program": "dft", "known_error": "In our tests of r²SCAN on semiconductors and insulators without moments, the bulk modulus was typically 6% from the measured one (167 crystals), and the shear modulus 4%, mostly too high (57)."}, "notes": ["The remaining notes are on the crystal's structure and ground state.", "The gap in r²SCAN is typically 20 to 30% too narrow, by our tests."], "caution": "Some of these results are doubtful; see the notes after them.", "structure": {"cell": {"a": 4.967, "c": 7.152}, "sites": [["Se", "4a", 0.0624, 0.0624, 0], ["O", "8b", 0.1452, 0.253, 0.183]], "relaxed_in": "r²SCAN", "starting_structure": "a calculated one from the Alexandria database"}, "values": {"bulk_modulus_GPa": null, "shear_modulus_GPa": null, "young_modulus_GPa": null, "poisson_ratio": null, "elastically_stable": null, "elastic_constants_GPa": null, "density_g_per_cm3": 4.18}, "measured": ["Measured on SeO2 (selenolite, tetragonal, P42/mbc): density 4.161 g/cm³ (299 K, X-ray diffraction).", "Measured on SeO2 (downeyite, P42/mbc): density 4.161 g/cm³ (X-ray)."], "ground_state": {"method": "r²SCAN", "program": "dft", "energy_above_hull_meV_per_atom": 57, "magnetic_order": "none"}, "notes_on_the_results": {"notes": ["A strain of about 1% moves atoms by up to 0.25 Å, and that cell ends about 9 meV per atom below the relaxed crystal. So the crystal is unstable, or only a small barrier keeps it from a lower structure, and there are no reliable elastic constants. Atoms of the site Se move furthest, one of them roughly along [1−10], under the strain ε₂ = +1%, ε₅ = −1.5% (x along a and y in the plane of a and b).", "A linear fit to the stresses all the same gives, in GPa, C₁₁ = −109, C₁₂ = 169, C₁₃ = 13.3, C₃₃ = 64.5, C₄₄ = 8.6, C₆₆ = 37.8 (atoms relaxed under strains of about 1%, x along a and y in the plane of a and b). By those the crystal would be mechanically unstable, but such a fit can't show that it is. These numbers may be far off, and don't count as results.", "That fit includes the lower structure's stress, so its numbers aren't this crystal's.", "The remaining notes are on the crystal's structure and ground state.", "The crystal lies 57 meV per atom above another structure of this formula, a measured one (COD 9008418) in space group P4_2/mbc, whose strongest bonds, judged by their lengths, form chains."]}, "run_times": {"this_property": ["r²SCAN relaxation in a fixed cell for the elastic constants, 2 runs (12 atoms, 96 k-points): 29 s (12 steps) and 30 s (11 steps) on 16 vCPUs (AMD EPYC).", "r²SCAN relaxation in a fixed cell for the elastic constants, 2 runs (12 atoms, 96 k-points, 5 steps): 32 to 33 s each on 4 vCPUs (AMD EPYC).", "Together these used 20 vCPU-minutes."]}}